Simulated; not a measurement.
{"formula": "Sc2Ni2Ga", "space_group": "C2/c", "property": "orbital make-up of the electronic states", "method": {"name": "r²SCAN, with Löwdin's projections of the states", "program": "our DFT code", "known_error": "In our tests on 61 crystals, our DFT code and VASP agreed within 0.05 eV on a centre and 1 point on a share nine times in ten, but another choice of orbitals often changes a share by 10 to 60% of itself, and typically moves a centre by 0.1 eV, or by 0.3 for an early metal's d and 0.7 for a metal's p."}, "notes": ["Our DFT code projects the states on free atoms' orbitals, made orthogonal by Löwdin's method, and our own script averages over energy, so counts and shares are approximate.", "A shell's centre is the mean energy of the middle 80% of its filled states, over all its element's atoms, and its marks are the means around their 10% and 90% points. Its count includes its share of the bonds, so a formally empty shell has one too.", "Energies are from the Fermi level, and states are counted down to −12 eV, or −17 for Sc 3d, Ga 4s and Ga 4p. A shell may have gaps between its marks, so its centre is a mean and needn't be a level. Weight in a distant band can pull a mark far out, and the centre too.", "Densities of states are of both spins, and are converged to about 5%, except beside narrow peaks and in dips. Those at the Fermi level are averaged over about 0.1 eV, so beside a steep edge they take in its tail.", "The rest of the states lies in shells that aren't named, such as most elements' outer s, or in no orbital, as between the atoms. Most metals' empty p shells aren't projected on, so their neighbours' counts and shares take in part of that weight.", "The d shell of Sc is wide enough to take in part of the neighbours' states, so its weight in the filled states and at the Fermi level can be too high."], "caution": "The crystal's structure or ground state is in some doubt; see the notes after the results.", "values": {"filled_shells": {"Sc 3d": {"electrons_per_atom": 1.8, "centre_eV": -2.04, "lower_mark_eV": -4.7, "upper_mark_eV": -0.2}, "Ni 3d": {"electrons_per_atom": 8.9, "centre_eV": -2.19, "lower_mark_eV": -3.2, "upper_mark_eV": -1.2}, "Ga 4s": {"electrons_per_atom": 1.3, "centre_eV": -7.1, "lower_mark_eV": -8.4, "upper_mark_eV": -3.0}, "Ga 4p": {"electrons_per_atom": 2.8, "centre_eV": -2.87, "lower_mark_eV": -5.0, "upper_mark_eV": -0.5}}, "states_at_the_fermi_level_per_eV_per_atom": 0.64, "mean_states_per_eV_per_atom_in_ranges_from_the_fermi_level": {"−1.5 to 0 eV": 0.8, "−0.3 to 0 eV": 0.69, "0 to 0.3 eV": 0.6, "0 to 1.5 eV": 0.86}, "shares_at_the_fermi_level_percent": {"Sc 3d": 45, "Ni 3d": 24, "Ga 4p": 17, "Ga 4s": 1, "the rest": 13}, "states_at_the_fermi_level_per_eV_per_atom_of_its_element": {"Sc 3d": 0.73, "Ni 3d": 0.39, "Ga 4s": 0.019, "Ga 4p": 0.55}}, "structure": {"cell": {"a": 8.857, "b": 4.998, "c": 7.369, "beta": 104.84}, "sites": [["Sc", "8f", 0.1494, 0.1569, 0.1482], ["Ni", "8f", 0.134, 0.3591, 0.5006], ["Ga", "4e", 0, 0.6658, 0.25]], "relaxed_in": "r²SCAN", "starting_structure": "a calculated one from the Alexandria database"}, "ground_state": {"method": "r²SCAN", "program": "our DFT code", "energy_above_hull_meV_per_atom": 8, "magnetic_order": "none"}, "notes_on_the_results": {"notes": ["Within 1.5 eV of the Fermi level the density of states, per eV and atom and averaged over about 0.1 eV, is highest (1.63) at −1.40 eV. Within 1.5 eV of the Fermi level it is lowest (0.54) at −0.60 eV.", "The remaining notes are on the crystal's structure and ground state.", "The crystal lies 8 meV per atom above another structure of this formula, one built by analogy with a form of Y₂Ni₂Ga, in space group Immm."]}, "run_times": {"this_property": ["Our DFT code, r²SCAN single point with density of states (10 atoms, 320 k-points, 2,025-point k-mesh for the density of states): 37 s on 16 vCPUs (AMD EPYC)."]}}